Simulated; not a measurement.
{"series": "Two layers of SnS₂, antiparallel", "what_changes": "the density of added electrons", "about": "These values are gathered from the members' own records, and the series may have further members that aren't given here. A pair of members is compared in the methods that have both. The methods disagree on it if two put it in opposite orders, each by more than any stated margin, and it's otherwise too close to tell if one is within that margin. Signs are counted likewise. A percentage is null where the mean size is within the margin. Agreement between methods doesn't show that they're right.", "quantities": [{"quantity": "the potential's step in the first hollow (AbC AcB), in mV", "methods_and_checks": ["Plane-wave PAW DFT in VASP, for free-standing layers with static nuclei, each in its method's own structure. Each layer's type of structure is assumed, and it may never have been made in that form. A stacking's letters are its planes' sites from the bottom, with capitals for the anions and a space between layers. A step is the electrostatic potential in the vacuum above less that below. With carriers, r²SCAN+rVV10's steps are 38% off those measured in bilayers over one gate, and mostly too high. The atoms are held."], "members": [{"member": "−3×10¹³ electrons/cm²", "LDA": 11.9}, {"member": "−1×10¹³ electrons/cm²", "r²SCAN+rVV10": 2.8, "LDA": 18.7}, {"member": "−0.3×10¹³ electrons/cm²", "r²SCAN+rVV10": 5.1, "LDA": 23.4}, {"member": "0×10¹³ electrons/cm²", "r²SCAN+rVV10": 7.2, "LDA": 26.4}, {"member": "+0.3×10¹³ electrons/cm²", "r²SCAN+rVV10": 0.9, "LDA": 19.6}, {"member": "+1×10¹³ electrons/cm²", "r²SCAN+rVV10": -9.0, "LDA": 6.2}, {"member": "+3×10¹³ electrons/cm²", "r²SCAN+rVV10": -22.0, "LDA": -19.0}]}, {"quantity": "the energy of the bridge over the first hollow (AbC AcB), in meV per cell"}]}